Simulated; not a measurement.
{"property": "charge levels of a point defect", "host": "litharge-type SnO", "formula": "SnO", "space_group": "P4/nmm", "defect": "In on a site of Sn", "symbol": "In_Sn", "method": "The defects' values and the gaps are calculated by DFT, and not measured. The main ones are the hybrid HSE06's, with r²SCAN's beside them where those were obtained. The program is the DFT code, a plane-wave PAW code, at 420 eV, with one mean-value k-point in each supercell. In every functional the cell is held at r²SCAN's lattice, and the host's sites and the distances between them are r²SCAN's. At each charge r²SCAN relaxed many starts in the small cell (sites, bonds made or broken, spins and random moves), and the best of those in the main cell. HSE06 then relaxed the best few at the charges that might be stable, with further starts where a carrier might settle on one atom. Charged cells have Kumagai and Oba's correction (Phys. Rev. B 89, 195205), by our own code, with the static permittivity. Band edges are the perfect crystal's in the same functional, a hybrid's from a coarse mesh plus r²SCAN's change to a fine one, and they aren't shifted to the measured gap. As a check of the size, r²SCAN's lowest structures were relaxed again in the large cell. There is no spin–orbit coupling, dispersion term or vibrational energy. Each run's spin is collinear and fixed. Open shells with no net spin were tried only on dangling bonds in a covalent crystal, or where some moments had turned over by themselves. Holes on separate anions were mostly tried only with parallel spins, so their net spin is undecided.", "known_error": "Against 60 measured levels of pairs, most of them in Si and none a deep one in an oxide, this method's HSE06 missed by 0.09 eV on average and by at most 0.42, so close levels or spins may be in the wrong order, and 14 of the 60 came out metastable or at or beyond a band's edge. Against 18 measured binding energies HSE06 missed by 0.21 eV on average and by at most 0.74, nearly always binding too strongly. Other functionals' values weren't checked against measurements. Levels in wide-gap oxides and nitrides are probably less sure, since they move with the share of exact exchange. The large cell moved about 95% of r²SCAN's levels and bindings by 0.09 eV or less, though it tends to move a layered host's further. Searching 61 defects again, with three times the random moves, found a lower state in HSE06 for 5 of them, by 0.2 to 0.5 eV, and at 7 of 183 stable charges.", "definitions": "Each charge has the lowest sites, shape and spin that were found for it, so a level may join states on unlike sites. Levels are thermodynamic. Stable charges, structures and unlabelled values are HSE06's. A level at or just beyond an edge is of a localised state, and may lie inside the real gap, above all where HSE06's is too narrow. Another functional's values are for the same charges, from its own valence band, and may lie outside its own gap. They're left out where no such state was obtained in it, or its lowest isn't counted. A state isn't counted if a carrier has over 30% of its weight spread on the far half of the atoms, so shallow, hydrogen-like levels are missing, and such a donor or acceptor shows as charged across the gap. Nor is one in which the host breaks down at an extreme charge, by joining its anions with more holes than the parts bring or by further atoms leaving their sites, though most that have a milder charge's shape do count, as do most pairs with v_O at +2. Such states weren't searched in full. A state's energy is its cell's less the perfect cell's, with its electrons exchanged at the valence band's top and no reservoir for its atoms. Its nearest atoms are in Å from its middle. An atom's moment is the spin in its share of the cell, which can be a neighbour's dangling bond's. A small v is a vacancy.", "notes_with_values_in_HSE06_unless_they_name_another_method": ["Some of these results are doubtful; see the notes after them."], "band_gap_eV": {"HSE06": 0.61, "r2SCAN": 0.37}, "stable_charges_in_HSE06": [-1], "charge_transition_levels": [], "states": [{"method": "HSE06", "charge": -1, "stable_for_fermi_levels_eV": [0.0, 0.61], "net_spin_μB": 0, "structure": "One In lies on a 4-fold site of Sn, with 4 O at 2.39 to 2.40 Å.", "energy_eV": {"HSE06": 427.118}, "of_which_Kumagai_Oba_correction_eV": 0.103, "nearest_atoms": ["In 0.00 0.00 0.00", "O -0.01 -1.96 1.37", "O 0.01 1.96 1.37", "O -1.98 0.01 1.36", "O 1.98 -0.01 1.36"]}], "search": {"charges_tried": [-3, -2, -1, 0, 1], "r2SCAN_relaxations_in_the_small_cell": 200, "r2SCAN_relaxations_in_the_main_cell": 5, "HSE06_relaxations": 3}, "host_crystal": {"lattice": "relaxed in r²SCAN", "primitive_cell_Å": ["3.8076 0.0000 0.0000", "0.0000 3.8076 0.0000", "0.0000 0.0000 4.9395"], "atoms_Å": ["Sn 0.9519 0.9519 1.1471", "Sn 2.8557 2.8557 3.7924", "O 2.8557 0.9519 0.0000", "O 0.9519 2.8557 0.0000"], "static_permittivity_in_r2SCAN_xx_yy_zz": [20.8, 20.8, 11.6], "supercells": {"small": {"atoms": 72, "nearest_image_Å": 11.3}, "main": {"atoms": 120, "nearest_image_Å": 13, "matrix": [[-1, -2, 2], [2, 1, 2], [-2, 3, 0]], "k_point": [0.23, -0.23, -0.25]}, "large": {"atoms": 240, "nearest_image_Å": 17}}}, "notes_on_the_results": {"notes_with_values_in_HSE06_unless_they_name_another_method": ["In_Sn(+1) has a state whose carrier is too diffuse for this cell (34% of it is on the far half of the atoms), which isn't counted. As the cell gives it, it would be stable by up to 0.19 eV, so a level near that band may be missing.", "In_Sn(0) has a state whose carrier is too diffuse for this cell (34% of it is on the far half of the atoms), which isn't counted. As the cell gives it, it would be stable by up to 0.16 eV, so a level near that band may be missing."]}, "run_times": ["search of many r²SCAN relaxations, four at a time, in the small cell, 5 runs (72 atoms): 436 to 1,094 s each on 16 vCPUs (AMD EPYC).", "r²SCAN relaxation, in the main cell, 6 runs: 42 to 138 s each on 8 vCPUs (AMD EPYC).", "HSE06 band edges, in the primitive cell (4 atoms): 7 s on 32 vCPUs (AMD EPYC).", "r²SCAN band edges, in the primitive cell, 2 runs (4 atoms): 6 to 8 s each on 32 vCPUs (AMD EPYC).", "HSE06 relaxation, in the main cell, 4 runs: 6 to 10 s each on one H100.", "r²SCAN relaxation, in the large cell, 4 runs: 5 to 8 s each on one H100."]}